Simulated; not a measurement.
{"formula": "PtAs2", "space_group": "Pa-3", "property": "relaxed structure and ground state", "method": {"name": "MS2", "program": "VASP 6.6.1", "in_general": "The crystal is relaxed with density functional theory in VASP, a plane-wave PAW code, using MS2, a meta-GGA functional, with spin. DFT starts from a learned potential's guess (PET-MAD or PET-OMat) where that lies near the starting structure, and from the starting structure too where the guess goes far. A few collinear magnetic orders are tried wherever a moment survives, and the relaxation keeps the starting symmetry unless such an order lowers it. All this is at 0 K, for perfectly ordered crystals, without zero-point energy, spin–orbit coupling, a Hubbard U or long-range dispersion forces. VASP gives the energies, forces and stresses, and our own optimiser moves the atoms and the cell, with the stress corrected for the finite cutoff. In our tests, runs on one structure settled in states up to 0.17 eV per atom apart, and volumes were up to 8% too small."}, "structure": {"cell": {"a": 5.957}, "sites": [["Pt", "4a", 0, 0, 0], ["As", "8c", 0.3838, 0.3838, 0.3838]], "relaxed_in": "MS2", "starting_structure": "a measured one from the Crystallography Open Database", "before_relaxation": {"space_group": "Pa-3", "cell": {"a": 5.967}, "sites": [["Pt", "4a", 0, 0, 0], ["As", "8c", 0.383, 0.383, 0.383]]}}, "values": {"volume_Å3_per_atom": 17.62, "density_g_per_cm3": 10.84, "formation_energy_eV_per_atom": -0.576, "band_gap_eV": 0.44, "least_direct_gap_eV": 1.14, "magnetic_order": "none"}, "measured": ["Measured at an unlisted temperature: a = 5.967 Å (Stassen and Heyding, Canadian Journal of Chemistry, 1968; COD 9012408). The relaxed volume is 0.5% smaller. In the measured cell, the relaxed fractional coordinates put every atom within 0.01 Å of its measured place."], "notes_on_the_results": {"notes": ["Relaxed PtAs₂: space group Pa-3, 12 atoms in the primitive cell, 17.62 Å³ per atom, 10.84 g/cm³", "Neighbours: Pt has 6 As at 2.49 Å [PtAs₆ octahedron, angles 86 to 94°]. As has 1 As at 2.40 Å and 3 Pt at 2.49 Å.", "Formation energy: −0.576 eV per atom, from fcc Pt (space group Fm-3m) and grey As (space group R-3m).", "Magnetism: no moments survive from a start with parallel spins.", "Band gap (MS2): 0.44 eV, indirect, from a point near k = (0.37, 0.37, 0) to R. The least direct gap is 1.14 eV, at a point near k = (0.24, 0.06, 0). Here k is in the reciprocal axes of the conventional cell."]}, "run_times": {"this_calculation": ["VASP, MS2 single point, 3 runs (12 atoms): from 3.4 min (3×3×3 k-mesh, spin-polarised, light settings) to 4.8 min (128 k-points) on 4 vCPUs (AMD EPYC), summing to 13 min.", "The learned potential PET-OMat, finite-difference Hessian to precondition DFT's relaxation (12 atoms): 8 s on 4 vCPUs (AMD EPYC).", "VASP, MS2 relaxation (12 atoms, 54 k-points, 4 steps): 4.0 min on 16 vCPUs (AMD EPYC).", "VASP, MS2 single point with band energies (12 atoms, 108 k-points, bands at 200 k-points): 7.7 min on 16 vCPUs (Intel Xeon).", "Together these used 4.0 vCPU-hours."]}}